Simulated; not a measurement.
{"formula": "Pd8CuBi2", "space_group": "C2/m", "property": "orbital make-up of the electronic states", "method": {"name": "r²SCAN, with Löwdin's projections of the states", "program": "our DFT code", "known_error": "In our tests on 61 crystals, our DFT code and VASP agreed within 0.05 eV on a centre and 1 point on a share nine times in ten, but another choice of orbitals often changes a share by 10 to 60% of itself, and typically moves a centre by 0.1 eV, or by 0.3 for an early metal's d and 0.7 for a metal's p."}, "notes": ["Our DFT code projects the states on free atoms' orbitals, made orthogonal by Löwdin's method, and our own script averages over energy, so counts and shares are approximate.", "A shell's centre is the mean energy of the middle 80% of its filled states, over all its element's atoms, and its marks are the means around their 10% and 90% points. Its count includes its share of the bonds, so a formally empty shell has one too.", "Energies are from the Fermi level, and states are counted down to −12 eV, or −17 for Bi 6s and Bi 6p. A shell may have gaps between its marks, so its centre is a mean and needn't be a level. Weight in a distant band can pull a mark far out, and the centre too.", "Densities of states are of both spins, and are converged to about 5%, except beside narrow peaks and in dips. Those at the Fermi level are averaged over about 0.1 eV, so beside a steep edge they take in its tail.", "The rest of the states lies in shells that aren't named, such as most elements' outer s, or in no orbital, as between the atoms. Most metals' empty p shells aren't projected on, so their neighbours' counts and shares take in part of that weight.", "These states are calculated without spin–orbit coupling, which would split Bi 6p."], "values": {"filled_shells": {"Pd 4d": {"electrons_per_atom": 9.4, "centre_eV": -2.64, "lower_mark_eV": -4.5, "upper_mark_eV": -0.9}, "Cu 3d": {"electrons_per_atom": 9.8, "centre_eV": -2.34, "lower_mark_eV": -3.7, "upper_mark_eV": -1.2}, "Bi 6s": {"electrons_per_atom": 1.7, "centre_eV": -11.55, "lower_mark_eV": -12.5, "upper_mark_eV": -3.5}, "Bi 6p": {"electrons_per_atom": 3.1, "centre_eV": -4.49, "lower_mark_eV": -6.1, "upper_mark_eV": -1.1}}, "states_at_the_fermi_level_per_eV_per_atom": 0.47, "mean_states_per_eV_per_atom_in_ranges_from_the_fermi_level": {"−1.5 to 0 eV": 1.25, "−0.3 to 0 eV": 0.53, "0 to 0.3 eV": 0.44, "0 to 1.5 eV": 0.36}, "shares_at_the_fermi_level_percent": {"Pd 4d": 58, "Bi 6p": 17, "Bi 6s": 5, "Cu 3d": 2, "the rest": 18}, "states_at_the_fermi_level_per_eV_per_atom_of_its_element": {"Pd 4d": 0.37, "Cu 3d": 0.12, "Bi 6s": 0.12, "Bi 6p": 0.43}}, "structure": {"cell": {"a": 14.572, "b": 4.183, "c": 5.988, "beta": 100.26}, "sites": [["Pd", "4i", 0.0868, 0, 0.4434], ["Pd", "4i", 0.1705, 0, 0.9041], ["Pd", "4i", 0.2796, 0, 0.3596], ["Pd", "4i", 0.4599, 0, 0.2642], ["Cu", "2a", 0, 0, 0], ["Bi", "4i", 0.3556, 0, 0.8109]], "relaxed_in": "r²SCAN", "starting_structure": "a calculated one from the Alexandria database"}, "ground_state": {"method": "r²SCAN", "program": "our DFT code", "energy_above_hull_meV_per_atom": 33, "magnetic_order": "none"}, "notes_on_the_results": {"notes": ["Within 1.5 eV of the Fermi level the density of states, per eV and atom and averaged over about 0.1 eV, is highest (1.92) at −1.35 eV. Within 1.5 eV of the Fermi level it is lowest (0.25) at the upper end of that range."]}, "run_times": {"this_property": ["Our DFT code, r²SCAN single point with density of states (11 atoms, 486 k-points, 2,816-point k-mesh for the density of states): 88 s on 16 vCPUs (AMD EPYC)."]}}